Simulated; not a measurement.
{"formula": "BiB3O6", "space_group": "C2", "property": "the electronic and static permittivities, Born charges and optical vibrations at Γ", "method": {"name": "the dielectric response, starting from the crystal as relaxed in r²SCAN+rVV10", "program": "our DFT code", "run_in": "r²SCAN+rVV10", "as_run": ["Our DFT code calculated the response to a field by perturbation theory in r²SCAN, and the vibrations at Γ from displacements in r²SCAN+rVV10, for the relaxed crystal."], "by_quantity": ["birefringence: r²SCAN, of the electrons alone, at long wavelengths; in size", "electronic permittivity: r²SCAN", "refractive index: r²SCAN, of the electrons alone, at long wavelengths"], "in_general": "Perturbation theory gives the electronic permittivity and, except in most magnets, the Born charges. Where it can't take the ground state's functional, another stands in. Harmonic vibrations give the ions' part. Against measurements, r²SCAN's electronic permittivity was typically 5% off (HSE06's 2%), at worst 31% high or 66% low, and the top frequency 3%. Across 120 crystals, r²SCAN's static permittivity was typically 4% off below 20, and 21% above. Our DFT code gives the electrons' response and force constants. A repeat uses VASP. Our own scripts take slopes where runs give only forces or Berry phases, impose symmetry and sum rules, find the modes, and apply Gonze and Lee's formulas."}, "notes": ["Our DFT code calculated the response to a field by perturbation theory in r²SCAN, and the vibrations at Γ from displacements in r²SCAN+rVV10, for the relaxed crystal."], "values": {"electronic_permittivity": "3.45 (in r²SCAN)", "static_permittivity": 9.3, "refractive_index": "1.857 (in r²SCAN)", "birefringence": "0.162 (in r²SCAN)", "lowest_optical_vibration_at_Γ_in_cm⁻¹": 135, "highest_vibration_at_Γ_without_the_longitudinal_shift_in_cm⁻¹": 1467, "highest_vibration_at_Γ_with_the_longitudinal_shift_in_cm⁻¹": 1517}, "structure": {"cell": {"a": 7.24, "b": 4.765, "c": 6.475, "beta": 104.7}, "sites": [["Bi", "2a", 0, 0, 0], ["B", "2b", 0, 0.6758, 0.5], ["B", "4c", 0.2479, 0.5308, 0.3049], ["O", "4c", 0.0915, 0.8627, 0.6829], ["O", "4c", 0.1421, 0.4983, 0.4464], ["O", "4c", 0.2067, 0.6884, 0.1229]], "relaxed_in": "r²SCAN+rVV10", "starting_structure": "a measured one from the Crystallography Open Database"}, "notes_on_the_results": {"notes": ["Electronic permittivity ε∞, with the ions held: 3.22 along b, and from 3.30 to 3.82 in the plane of a and c, with a mean of 3.45. Well below the gap and above the vibrations, the mean gives a refractive index of 1.857, and the birefringence is 0.162.", "Born charges in e, as means over directions: Bi +4.18 (principal values +3.48, +3.69 and +5.36), B1 +2.85 (principal values +2.61, +2.75 and +3.19), B2 +2.26 (principal values +1.10, +2.70 and +2.98), O1 −2.02 (principal values −2.90, −2.29 and −0.86), O2 −1.78 (principal values −2.92, −1.39 and −1.02), O3 −1.98 (principal values −3.25, −1.86 and −0.82).", "Static permittivity, with the ions free and the cell held: 6.01 along b, and from 7.58 to 14.2 in the plane of a and c, with a mean of 9.25. Of the 5.81 that the ions add to the mean, 2.09 comes from the vibration at 135 cm⁻¹ (kinetic energy 48% O, 36% Bi and 16% B), 0.83 from that at 156 cm⁻¹ (69% O, 20% Bi and 11% B) and 0.60 from that at 173 cm⁻¹ (74% O and 17% Bi). The polar vibrations' mean frequency, weighted by what each adds and taken over inverse squares, is 177 cm⁻¹.", "Optical vibrations at Γ, without the longitudinal shift, run from 135 to 1467 cm⁻¹, and number 27. The lowest one's kinetic energy is 48% O, 36% Bi and 16% B, and the highest one's 68% B and 32% O. With the field that a long polar wave brings, the highest frequency in any direction is 1517 cm⁻¹."]}, "run_times": {"this_calculation": ["Our DFT code, r²SCAN+rVV10 finite-difference Γ-point phonons with their ground state (10 atoms, 96 k-points): 6.5 min on 16 vCPUs (AMD EPYC).", "Our DFT code, r²SCAN DFPT permittivity and Born charges with their ground state (10 atoms, 96 k-points, 256-point k-mesh for the field's response in a reduced basis): 27 s on 16 vCPUs (AMD EPYC).", "Together these used 1.9 vCPU-hours."]}}